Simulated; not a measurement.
{"material": "PbTiO₃/CaHfO₃ on CaHfO₃(001)", "family": "junctions of perovskite oxides", "design": {"substrate": "CaHfO3", "face": "001", "first": "PbTiO3", "second": "CaHfO3"}, "junction": "PbTiO₃/CaHfO₃ on CaHfO₃(001)", "structure": "perovskite", "substrate": "CaHfO₃", "face": "(001)", "method": {"program": "dft", "version": "0.2.0 for most permittivities and relaxations of superlattices", "settings": "PAW at 520 eV. Each layer is relaxed in r²SCAN as a strained bulk crystal. Its band edges are those of a dielectric-dependent hybrid, which is PBE0 with its share of exact exchange set once to the inverse of the layer's electronic permittivity in r²SCAN. r²SCAN adds the shifts from a finer k-mesh and from spin–orbit coupling. The potentials at the atoms of an r²SCAN superlattice line up the two layers, whose middles are held while the interfaces relax, and the barriers are the mean of its two interfaces'."}, "check_against_measurements": {"summary": "The barrier for holes was compared with five measured junctions (Schafranek et al., 2011; Treske et al., 2015; Baniecki et al., 2017; Kim et al., 2019; Hoffmann et al., 2026), which are too few for a verdict. Two of the five are photoemission values that their authors think 0.3 and 0.4 eV too small, and two more junctions were left out since laboratories disagree. Its mean error was 0.58 eV in a value, more than the measured values' mean size of 0.34 eV, and 0.43 eV in a change between two junctions, which beats predicting no change (0.73 eV) only through one of the five. Two barriers calculated as 1.1 eV were measured as 0.16 and 0.30 eV, and one calculated as −0.54 eV as 0.15 eV. HSE06, which hadn't been chosen beforehand, did better on the same five, with 0.37 eV in a value and 0.16 eV in a change. The barrier for electrons did worse than predicting no change, with a mean error of 1.2 eV on six junctions, whose values were derived from valence offsets and gaps, or from tunnelling fits that their authors call underestimates (Kim et al., 2017 and 2019; Cho et al., 2021). Alloys and the gaps are unchecked.", "properties": {"barrier for holes": {"bar": "missed, with too few cases, an error in a change of 0.43 eV, against a bar of 0.35 and 0.73 for predicting no change, and an error in a value of 0.58 eV, against a bar of 0.17", "least_change_taken_as_resolved": "0.75 eV"}}, "failed": {"barrier for electrons": "an error in a change of 0.83 eV, against a bar of 0.13 and 0.27 for predicting no change"}}, "warnings": "An alloy is one small ordered cell, the interfaces are undoped, and the atoms don't vibrate. Whether a layer could be grown, or would relax its strain, separate or take another structure, is untested. Each bulk layer keeps a centre of inversion, so a ferroelectric is calculated unpolarised. The superlattice's free planes can polarise. In five junctions with a titanate, barring their moves in the plane changed the r²SCAN line-up by up to 0.05 eV. Relaxed in the DFT code's r²SCAN, eleven alloys' lattice constants lay from 0.1% below to 0.8% above the interpolated ones, so an alloy's strains can be out by that much. Two B cations in equal amounts are in rock-salt order, whose gap may be far from a random alloy's. The layers share an AO plane at one interface and a BO₂ plane at the other, and the barriers are the mean of the two. Those planes leave no charge even where the cations' valences differ, so any electron gas is left out.", "definitions": "The barrier for electrons is the second layer's conduction edge less the first's, and that for holes is the first's valence edge less the second's. Of the four methods, the last is the result, and the only one that the check against measurements speaks of. The substrate only sets the lattice in the plane. Strain is positive under tension, against a lattice that in an alloy is interpolated linearly between calculated ones.", "barriers_from_the_first_layer_into_the_second_eV": {"r²SCAN": {"electrons": 2.486, "holes": 0.693}, "HSE06": {"electrons": 2.448, "holes": 1.026}, "dielectric-dependent hybrid": {"electrons": 2.846, "holes": 1.52}, "that hybrid with spin–orbit coupling": {"electrons": 2.852, "holes": 1.475}}, "calculated_alignment": "straddling (type I)", "layers": [{"material": "PbTiO₃", "is_an_ordered_model_of_an_alloy": false, "strains_along_the_cell_vectors_in_the_plane_percent": [1.38, 1.38], "principal_strains_in_the_plane_percent": [1.38, 1.38], "strain_along_the_growth_percent": -1.17, "mean_bonds_A": {"Ti–O": 1.982}, "mean_B_O_B_angles_degrees": {"in the plane": 173.6, "across the plane": 171.4}, "electronic_permittivity_r2scan": 7.62, "share_of_exact_exchange": 0.131, "orbitals_of_the_edges_r2scan": {"valence": {"O 2p": 0.739, "Pb 6s": 0.259}, "conduction": {"Ti 3d": 0.998}}, "gap_eV": {"r²SCAN": 1.767, "HSE06": 2.585, "dielectric-dependent hybrid": 2.399, "that hybrid with spin–orbit coupling": 2.37}, "structure_before_relaxing_A": {"symbols": ["O", "O", "O", "O", "O", "O", "O", "O", "O", "O", "O", "O", "Ti", "Ti", "Ti", "Ti", "Pb", "Pb", "Pb", "Pb"], "cell": [[5.641, 0.0, 0.0], [0.0, 5.641, 0.0], [0.0, 0.0, 7.804376]], "positions": [[1.269225, 1.551275, -0.195102], [4.089725, 1.269225, 0.195102], [1.551275, 4.371775, -0.195102], [4.371775, 4.089725, 0.195102], [0.282061, 0.0, 1.951094], [2.538439, 2.8205, 1.951094], [1.269225, 1.551275, 4.097289], [4.089725, 1.269225, 3.707086], [1.551275, 4.371775, 4.097289], [4.371775, 4.089725, 3.707086], [-0.282061, 0.0, 5.853282], [3.102561, 2.8205, 5.853282], [0.0, 0.0, 0.0], [2.8205, 2.8205, 0.0], [0.0, 0.0, 3.902188], [2.8205, 2.8205, 3.902188], [2.8205, 0.0, 1.951094], [0.0, 2.8205, 1.951094], [2.8205, 0.0, 5.853282], [0.0, 2.8205, 5.853282]]}, "structure_after_relaxing_A": {"symbols": ["O", "O", "O", "O", "O", "O", "O", "O", "O", "O", "O", "O", "Ti", "Ti", "Ti", "Ti", "Pb", "Pb", "Pb", "Pb"], "cell": [[5.641, 0.0, 0.0], [0.0, 5.641, 0.0], [0.0, 0.0, 7.776576]], "positions": [[1.409888, 1.410583, 7.665244], [4.230388, 1.409917, 0.111332], [1.410612, 4.231083, 7.665244], [4.231112, 4.230417, 0.111332], [0.146015, -0.000257, 1.944144], [2.674485, 2.820243, 1.944144], [1.409888, 1.410583, 3.99962], [4.230388, 1.409917, 3.776956], [1.410612, 4.231083, 3.99962], [4.231112, 4.230417, 3.776956], [5.494985, 0.000257, 5.832432], [2.966515, 2.820757, 5.832432], [0.0, 0.0, 0.0], [2.8205, 2.8205, 0.0], [0.0, 0.0, 3.888288], [2.8205, 2.8205, 3.888288], [2.83943, 0.000607, 1.944144], [-0.01893, 2.821107, 1.944144], [2.80157, -0.000607, 5.832432], [0.01893, 2.819893, 5.832432]]}}, {"material": "CaHfO₃", "is_an_ordered_model_of_an_alloy": false, "strains_along_the_cell_vectors_in_the_plane_percent": [0.0, 0.0], "principal_strains_in_the_plane_percent": [0.0, 0.0], "strain_along_the_growth_percent": -0.04, "mean_bonds_A": {"Hf–O": 2.082}, "mean_B_O_B_angles_degrees": {"in the plane": 147.2, "across the plane": 145.7}, "electronic_permittivity_r2scan": 4.09, "share_of_exact_exchange": 0.245, "orbitals_of_the_edges_r2scan": {"valence": {"O 2p": 0.982, "Hf 5p": 0.007, "Hf 4f": 0.009}, "conduction": {"O 2p": 0.034, "Hf 5d": 0.966}}, "gap_eV": {"r²SCAN": 4.946, "HSE06": 6.06, "dielectric-dependent hybrid": 6.765, "that hybrid with spin–orbit coupling": 6.698}, "structure_before_relaxing_A": {"symbols": ["O", "O", "O", "O", "O", "O", "O", "O", "O", "O", "O", "O", "Hf", "Hf", "Hf", "Hf", "Ca", "Ca", "Ca", "Ca"], "cell": [[5.641, 0.0, 0.0], [0.0, 5.641, 0.0], [0.0, 0.0, 7.977]], "positions": [[1.269225, 1.551275, -0.199439], [4.089725, 1.269225, 0.199439], [1.551275, 4.371775, -0.199439], [4.371775, 4.089725, 0.199439], [0.28203, 0.0, 1.99425], [2.53847, 2.8205, 1.99425], [1.269225, 1.551275, 4.187939], [4.089725, 1.269225, 3.789061], [1.551275, 4.371775, 4.187939], [4.371775, 4.089725, 3.789061], [-0.28203, 0.0, 5.98275], [3.10253, 2.8205, 5.98275], [0.0, 0.0, 0.0], [2.8205, 2.8205, 0.0], [0.0, 0.0, 3.9885], [2.8205, 2.8205, 3.9885], [2.8205, 0.0, 1.99425], [0.0, 2.8205, 1.99425], [2.8205, 0.0, 5.98275], [0.0, 2.8205, 5.98275]]}, "structure_after_relaxing_A": {"symbols": ["O", "O", "O", "O", "O", "O", "O", "O", "O", "O", "O", "O", "Hf", "Hf", "Hf", "Hf", "Ca", "Ca", "Ca", "Ca"], "cell": [[5.641, 0.0, 0.0], [0.0, 5.641, 0.0], [0.0, 0.0, 7.97383]], "positions": [[1.128593, 1.690148, 7.54097], [3.949093, 1.130352, 0.43286], [1.691907, 4.510648, 7.54097], [4.512407, 3.950852, 0.43286], [0.578822, 0.209228, 1.993457], [2.241678, 3.029728, 1.993457], [1.128593, 1.690148, 4.419775], [3.949093, 1.130352, 3.554055], [1.691907, 4.510648, 4.419775], [4.512407, 3.950852, 3.554055], [5.062178, -0.209228, 5.980372], [3.399322, 2.611272, 5.980372], [0.0, 0.0, -0.0], [2.8205, 2.8205, -0.0], [0.0, 0.0, 3.986915], [2.8205, 2.8205, 3.986915], [2.877977, -0.253502, 1.993457], [-0.057477, 2.566998, 1.993457], [2.763023, 0.253502, 5.980372], [0.057477, 3.074002, 5.980372]]}}], "superlattice": {"thicknesses_A": {"CaHfO₃": 21.9, "PbTiO₃": 25.3}, "atoms_held": [1, 3, 6, 8, 11, 14, 17, 20, 23, 26, 29, 31, 34, 36, 39, 42, 45, 48, 51, 53, 56, 59, 63, 66, 70, 73, 76, 79, 82, 85, 89, 92, 95, 98, 102, 105, 108, 111, 115, 118], "structure_before_relaxing_A": {"symbols": ["O", "O", "O", "O", "O", "O", "O", "O", "O", "O", "O", "O", "O", "O", "O", "O", "O", "O", "O", "O", "O", "O", "O", "O", "O", "O", "O", "O", "O", "O", "O", "O", "O", "Hf", "Hf", "Hf", "Hf", "Hf", "Hf", "Hf", "Hf", "Hf", "Hf", "Hf", "Ca", "Ca", "Ca", "Ca", "Ca", "Ca", "Ca", "Ca", "Ca", "Ca", "Ca", "O", "O", "O", "O", "O", "O", "O", "O", "O", "O", "O", "O", "O", "O", "O", "O", "O", "O", "O", "O", "O", "O", "O", "O", "O", "O", "O", "O", "O", "O", "O", "O", "O", "O", "O", "O", "O", "O", "O", "Ti", "Ti", "Ti", "Ti", "Ti", "Ti", "Ti", "Ti", "Ti", "Ti", "Ti", "Ti", "Ti", "Pb", "Pb", "Pb", "Pb", "Pb", "Pb", "Pb", "Pb", "Pb", "Pb", "Pb", "Pb", "Pb"], "cell": [[5.641, 0.0, 0.0], [0.0, 5.641, 0.0], [0.0, 0.0, 47.201904]], "positions": [[1.128593, 1.690148, 46.769045], [1.128593, 1.690148, 7.54097], [1.128593, 1.690148, 15.5148], [3.949093, 1.130352, 8.40669], [3.949093, 1.130352, 16.38052], [1.691907, 4.510648, 46.769045], [1.691907, 4.510648, 7.54097], [1.691907, 4.510648, 15.5148], [4.512407, 3.950852, 8.40669], [4.512407, 3.950852, 16.38052], [0.578822, 0.209228, 1.993457], [0.578822, 0.209228, 9.967287], [0.578822, 0.209228, 17.941117], [2.241678, 3.029728, 1.993457], [2.241678, 3.029728, 9.967287], [2.241678, 3.029728, 17.941117], [1.128593, 1.690148, 4.419775], [1.128593, 1.690148, 12.393605], [1.128593, 1.690148, 20.367435], [3.949093, 1.130352, 3.554055], [3.949093, 1.130352, 11.527885], [3.949093, 1.130352, 19.501715], [1.691907, 4.510648, 4.419775], [1.691907, 4.510648, 12.393605], [1.691907, 4.510648, 20.367435], [4.512407, 3.950852, 3.554055], [4.512407, 3.950852, 11.527885], [4.512407, 3.950852, 19.501715], [5.062178, 5.431772, 5.980372], [5.062178, 5.431772, 13.954202], [3.399322, 2.611272, 5.980372], [3.399322, 2.611272, 13.954202], [3.399322, 2.611272, 21.928032], [0.0, 0.0, 0.0], [0.0, 0.0, 7.97383], [0.0, 0.0, 15.94766], [2.8205, 2.8205, 7.97383], [2.8205, 2.8205, 15.94766], [0.0, 0.0, 3.986915], [0.0, 0.0, 11.960745], [0.0, 0.0, 19.934575], [2.8205, 2.8205, 3.986915], [2.8205, 2.8205, 11.960745], [2.8205, 2.8205, 19.934575], [2.877977, 5.387498, 1.993457], [2.877977, 5.387498, 9.967287], [2.877977, 5.387498, 17.941117], [5.583523, 2.566998, 1.993457], [5.583523, 2.566998, 9.967287], [5.583523, 2.566998, 17.941117], [2.763023, 0.253502, 5.980372], [2.763023, 0.253502, 13.954202], [0.057477, 3.074002, 5.980372], [0.057477, 3.074002, 13.954202], [0.057477, 3.074002, 21.928032], [1.409888, 1.410583, 23.760844], [1.409888, 1.410583, 31.537421], [1.409888, 1.410583, 39.313996], [4.230388, 1.409917, 23.983508], [4.230388, 1.409917, 31.760084], [4.230388, 1.409917, 39.53666], [4.230388, 1.409917, 0.111332], [1.410612, 4.231083, 23.760844], [1.410612, 4.231083, 31.537421], [1.410612, 4.231083, 39.313996], [4.231112, 4.230417, 23.983508], [4.231112, 4.230417, 31.760084], [4.231112, 4.230417, 39.53666], [4.231112, 4.230417, 0.111332], [0.146015, 5.640743, 25.81632], [0.146015, 5.640743, 33.592896], [0.146015, 5.640743, 41.369472], [2.674485, 2.820243, 25.81632], [2.674485, 2.820243, 33.592896], [2.674485, 2.820243, 41.369472], [1.409888, 1.410583, 27.871797], [1.409888, 1.410583, 35.648372], [1.409888, 1.410583, 43.424948], [4.230388, 1.409917, 27.649132], [4.230388, 1.409917, 35.425708], [4.230388, 1.409917, 43.202285], [1.410612, 4.231083, 27.871797], [1.410612, 4.231083, 35.648372], [1.410612, 4.231083, 43.424948], [4.231112, 4.230417, 27.649132], [4.231112, 4.230417, 35.425708], [4.231112, 4.230417, 43.202285], [5.494985, 0.000257, 21.928032], [5.494985, 0.000257, 29.704608], [5.494985, 0.000257, 37.481184], [5.494985, 0.000257, 45.25776], [2.966515, 2.820757, 29.704608], [2.966515, 2.820757, 37.481184], [2.966515, 2.820757, 45.25776], [0.0, 0.0, 23.872177], [0.0, 0.0, 31.648752], [0.0, 0.0, 39.425329], [2.8205, 2.8205, 23.872177], [2.8205, 2.8205, 31.648752], [2.8205, 2.8205, 39.425329], [2.8205, 2.8205, 0.0], [0.0, 0.0, 27.760465], [0.0, 0.0, 35.53704], [0.0, 0.0, 43.313616], [2.8205, 2.8205, 27.760465], [2.8205, 2.8205, 35.53704], [2.8205, 2.8205, 43.313616], [2.83943, 0.000607, 25.81632], [2.83943, 0.000607, 33.592896], [2.83943, 0.000607, 41.369472], [5.62207, 2.821107, 25.81632], [5.62207, 2.821107, 33.592896], [5.62207, 2.821107, 41.369472], [2.80157, 5.640393, 21.928032], [2.80157, 5.640393, 29.704608], [2.80157, 5.640393, 37.481184], [2.80157, 5.640393, 45.25776], [0.01893, 2.819893, 29.704608], [0.01893, 2.819893, 37.481184], [0.01893, 2.819893, 45.25776]]}, "structure_after_relaxing_A": {"symbols": ["O", "O", "O", "O", "O", "O", "O", "O", "O", "O", "O", "O", "O", "O", "O", "O", "O", "O", "O", "O", "O", "O", "O", "O", "O", "O", "O", "O", "O", "O", "O", "O", "O", "Hf", "Hf", "Hf", "Hf", "Hf", "Hf", "Hf", "Hf", "Hf", "Hf", "Hf", "Ca", "Ca", "Ca", "Ca", "Ca", "Ca", "Ca", "Ca", "Ca", "Ca", "Ca", "O", "O", "O", "O", "O", "O", "O", "O", "O", "O", "O", "O", "O", "O", "O", "O", "O", "O", "O", "O", "O", "O", "O", "O", "O", "O", "O", "O", "O", "O", "O", "O", "O", "O", "O", "O", "O", "O", "O", "Ti", "Ti", "Ti", "Ti", "Ti", "Ti", "Ti", "Ti", "Ti", "Ti", "Ti", "Ti", "Ti", "Pb", "Pb", "Pb", "Pb", "Pb", "Pb", "Pb", "Pb", "Pb", "Pb", "Pb", "Pb", "Pb"], "cell": [[5.641, 0.0, 0.0], [0.0, 5.641, 0.0], [0.0, 0.0, 47.201904]], "positions": [[1.229801, 1.70056, 47.086546], [1.128593, 1.690148, 7.54097], [1.129659, 1.683241, 15.482538], [3.949093, 1.130352, 8.40669], [3.936158, 1.127615, 16.369679], [1.667793, 4.443683, 47.102552], [1.691907, 4.510648, 7.54097], [1.681153, 4.50834, 15.520377], [4.512407, 3.950852, 8.40669], [4.500295, 3.957822, 16.388666], [0.528005, 0.207465, 2.045421], [0.578822, 0.209228, 9.967287], [0.561, 0.257317, 17.922051], [2.315219, 2.969713, 1.996165], [2.241678, 3.029728, 9.967287], [2.231301, 2.98749, 17.921368], [1.132632, 1.668289, 4.443688], [1.128593, 1.690148, 12.393605], [1.005855, 1.81418, 20.339598], [3.910703, 1.082262, 3.580867], [3.949093, 1.130352, 11.527885], [3.952523, 1.18086, 19.508517], [1.680362, 4.48292, 4.412739], [1.691907, 4.510648, 12.393605], [1.74943, 4.604052, 20.086543], [4.533277, 3.910116, 3.578037], [4.512407, 3.950852, 11.527885], [4.463691, 4.007374, 19.52768], [5.04538, 5.418605, 5.995793], [5.062178, 5.431772, 13.954202], [3.410006, 2.601027, 5.987498], [3.399322, 2.611272, 13.954202], [3.202206, 2.931748, 21.960392], [-0.000268, -0.065989, 0.096324], [0.0, 0.0, 7.97383], [-0.010861, 0.011573, 15.938403], [2.8205, 2.8205, 7.97383], [2.813499, 2.816431, 15.936915], [-0.024488, -0.004413, 4.021058], [0.0, 0.0, 11.960745], [-0.001317, 0.008298, 19.885898], [2.835333, 2.804672, 4.014836], [2.8205, 2.8205, 11.960745], [2.753083, 2.794072, 19.903093], [2.838205, 5.378458, 1.95154], [2.877977, 5.387498, 9.967287], [2.858428, 5.372254, 17.948393], [5.587324, 2.587085, 1.949959], [5.583523, 2.566998, 9.967287], [5.553186, 2.594982, 17.974156], [2.750017, 0.247371, 5.974142], [2.763023, 0.253502, 13.954202], [0.063743, 3.071063, 5.982755], [0.057477, 3.074002, 13.954202], [-0.087487, 2.915671, 22.146096], [1.430946, 1.498139, 23.652686], [1.409888, 1.410583, 31.537421], [1.402684, 1.498207, 39.319434], [4.332519, 1.45031, 23.918859], [4.230388, 1.409917, 31.760084], [4.234413, 1.47812, 39.513877], [4.01451, 1.315174, 0.417671], [1.511159, 4.253415, 23.73687], [1.410612, 4.231083, 31.537421], [1.418162, 4.32055, 39.318231], [4.339973, 4.228854, 24.056486], [4.231112, 4.230417, 31.760084], [4.232379, 4.30052, 39.51309], [4.357749, 4.057424, 0.434969], [0.238872, 5.684397, 25.822194], [0.146015, 5.640743, 33.592896], [0.139532, 5.76969, 41.367598], [2.837917, 2.792661, 25.811567], [2.674485, 2.820243, 33.592896], [2.686537, 2.954156, 41.371213], [1.502448, 1.401719, 27.869054], [1.409888, 1.410583, 35.648372], [1.400628, 1.529748, 43.417257], [4.316831, 1.42257, 27.702001], [4.230388, 1.409917, 35.425708], [4.251496, 1.51098, 43.198422], [1.517131, 4.248823, 27.818011], [1.410612, 4.231083, 35.648372], [1.425424, 4.346362, 43.429854], [4.324571, 4.22739, 27.667978], [4.231112, 4.230417, 35.425708], [4.227641, 4.325016, 43.207687], [5.46886, -0.204803, 21.962932], [5.614526, -0.015275, 29.703718], [5.494985, 0.000257, 37.481184], [5.468245, 0.149608, 45.232693], [3.015867, 2.833896, 29.708652], [2.966515, 2.820757, 37.481184], [3.017698, 2.932803, 45.282151], [-0.141745, 0.007872, 23.860287], [0.0, 0.0, 31.648752], [-0.010561, -0.122211, 39.414391], [2.717818, 2.809817, 23.832099], [2.8205, 2.8205, 31.648752], [2.834524, 2.695407, 39.432102], [2.759178, 2.743866, 0.15209], [-0.13442, 0.003113, 27.749647], [0.0, 0.0, 35.53704], [-0.019197, -0.125921, 43.300513], [2.689851, 2.802269, 27.760664], [2.8205, 2.8205, 35.53704], [2.845223, 2.683644, 43.356491], [2.606911, -0.058717, 25.860583], [2.83943, 0.000607, 33.592896], [2.799998, -0.257116, 41.358565], [5.390154, 2.806989, 25.828646], [5.62207, 2.821107, 33.592896], [5.672341, 2.577059, 41.353732], [2.720595, 5.600043, 21.98706], [2.62922, 5.630324, 29.731333], [2.80157, 5.640393, 37.481184], [2.785492, 5.405573, 45.220635], [-0.150047, 2.824493, 29.716005], [0.01893, 2.819893, 37.481184], [0.007929, 2.63532, 45.197018]]}}, "run_times": ["r²SCAN relaxation of a strained layer in the DFT code, 4 runs (20 atoms): 23 to 115 s each on 16 vCPUs (AMD EPYC).", "r²SCAN bands and permittivity of a strained layer in the DFT code, 2 runs (20 atoms): 68 to 101 s each on 16 vCPUs (AMD EPYC, Intel Xeon).", "r²SCAN, HSE06, dielectric-dependent hybrid and spin–orbit levels of a strained layer in the DFT code, 2 runs (20 atoms): 141 to 170 s each on 16 vCPUs (AMD EPYC, Intel Xeon).", "r²SCAN relaxation of the superlattice (120 atoms): 364 s on 16 vCPUs (AMD EPYC)."]}